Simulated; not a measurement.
{"series": "addition to dangling bonds, as the cover of the other sites changes (reaction: C₂H₄(g) → C₂H₄*; crystal: Si; face: (001)-2×1; at the two atoms of one dimer (bare Si and bare Si))", "what_changes": "the cover of the other sites", "about": "These values are gathered from the members' own records, and the series may have further members that aren't given here. A pair of members is compared in the methods that have both. The methods disagree on it if two put it in opposite orders, each by more than any stated margin, and it's otherwise too close to tell if one is within that margin. Signs are counted likewise. A percentage is null where the mean size is within the margin. Agreement between methods doesn't show that they're right.", "quantities": [{"quantity": "the barrier from the lowest earlier minimum on the surface to the saddle, in eV", "methods_and_checks": [{"for": ["H"], "about": "Plane-wave PAW DFT on slabs in the DFT code, with no zero-point terms. A learned potential proposed the structures, r²SCAN+rVV10 converged them, and any other method is a single point on those. This sort of step missed our check against measurements. Against the measured activation energy of acetylene's sticking on Si(001), with zero-point terms added and the lowest of our mechanisms, r²SCAN+rVV10 was 0.50 eV too low (311% of its size). On the same structures the error was 0.48 eV (302%) in HSE06-D3(BJ), 0.41 eV (255%) in rev-vdW-DF2, 0.01 eV (6%) in RPBE. An apparent activation energy of sticking is only a rough measure of the saddle's energy from the gas. RPBE has no dispersion term, so can put a state that dispersion binds, as it does a large adsorbed molecule, far too high. The methods' agreement is therefore also counted without it. A value “on a cluster” is a hybrid's on the slab, corrected to the named method on a cluster that is cut from it, and so isn't independent of that hybrid's."}, {"for": ["none"], "about": "Plane-wave PAW DFT on slabs in the DFT code, with no zero-point terms. A learned potential proposed the structures, r²SCAN+rVV10 converged them, and any other method is a single point on those. This sort of step missed our check against measurements. Against the measured activation energy of acetylene's sticking on Si(001), with zero-point terms added and the lowest of our mechanisms, r²SCAN+rVV10 was 0.50 eV too low (311% of its size). On the same structures the error was 0.48 eV (302%) in HSE06-D3(BJ), 0.41 eV (255%) in rev-vdW-DF2, 0.01 eV (6%) in RPBE. An apparent activation energy of sticking is only a rough measure of the saddle's energy from the gas. RPBE has no dispersion term, so can put a state that dispersion binds, as it does a large adsorbed molecule, far too high. The methods' agreement is therefore also counted without it."}], "members": [{"member": "H", "r²SCAN+rVV10": 0.07, "CCSD(T) on a cluster": 0.16, "HSE06-D3(BJ)": 0.09, "rev-vdW-DF2": 0.1, "RPBE": 0.04, "ωB97M-V on a cluster": 0.19}, {"member": "none", "r²SCAN+rVV10": 0.07, "HSE06-D3(BJ)": 0.1, "rev-vdW-DF2": 0.09, "RPBE": 0.04}], "agreement": {"margin": 0.03, "all methods but CCSD(T) on a cluster and RPBE and ωB97M-V on a cluster": {"on_each_member's_sign": {"agree": 2, "disagree": 0}, "on_each_pair's_order": {"agree": 0, "disagree": 0, "too_close_to_tell": 1}}, "all methods": {"on_each_member's_sign": {"agree": 2, "disagree": 0}, "on_each_pair's_order": {"agree": 0, "disagree": 0, "too_close_to_tell": 1}}, "HSE06-D3(BJ) against r²SCAN+rVV10": {"on_each_member's_sign": {"agree": 2, "disagree": 0}, "on_each_pair's_order": {"agree": 0, "disagree": 0, "too_close_to_tell": 1}, "mean_difference": 0.025, "mean_absolute_difference_as_percent_of_the_mean_size": 35.7, "mean_absolute_difference_in_changes_between_members_as_percent_of_their_mean_size": null}, "rev-vdW-DF2 against r²SCAN+rVV10": {"on_each_member's_sign": {"agree": 2, "disagree": 0}, "on_each_pair's_order": {"agree": 0, "disagree": 0, "too_close_to_tell": 1}, "mean_difference": 0.025, "mean_absolute_difference_as_percent_of_the_mean_size": 35.7, "mean_absolute_difference_in_changes_between_members_as_percent_of_their_mean_size": null}, "RPBE against r²SCAN+rVV10": {"on_each_member's_sign": {"agree": 2, "disagree": 0}, "on_each_pair's_order": {"agree": 0, "disagree": 0, "too_close_to_tell": 1}, "mean_difference": -0.03, "mean_absolute_difference_as_percent_of_the_mean_size": 42.9, "mean_absolute_difference_in_changes_between_members_as_percent_of_their_mean_size": null}}}, {"quantity": "the largest rise on the whole way from the reactants to the products, any desorption included, in eV", "methods_and_checks": [{"for": ["H"], "about": "Plane-wave PAW DFT on slabs in the DFT code, with no zero-point terms. A learned potential proposed the structures, r²SCAN+rVV10 converged them, and any other method is a single point on those. This sort of step missed our check against measurements. Against the measured activation energy of acetylene's sticking on Si(001), with zero-point terms added and the lowest of our mechanisms, r²SCAN+rVV10 was 0.50 eV too low (311% of its size). On the same structures the error was 0.48 eV (302%) in HSE06-D3(BJ), 0.41 eV (255%) in rev-vdW-DF2, 0.01 eV (6%) in RPBE. An apparent activation energy of sticking is only a rough measure of the saddle's energy from the gas. RPBE has no dispersion term, so can put a state that dispersion binds, as it does a large adsorbed molecule, far too high. The methods' agreement is therefore also counted without it. A value “on a cluster” is a hybrid's on the slab, corrected to the named method on a cluster that is cut from it, and so isn't independent of that hybrid's."}, {"for": ["none"], "about": "Plane-wave PAW DFT on slabs in the DFT code, with no zero-point terms. A learned potential proposed the structures, r²SCAN+rVV10 converged them, and any other method is a single point on those. This sort of step missed our check against measurements. Against the measured activation energy of acetylene's sticking on Si(001), with zero-point terms added and the lowest of our mechanisms, r²SCAN+rVV10 was 0.50 eV too low (311% of its size). On the same structures the error was 0.48 eV (302%) in HSE06-D3(BJ), 0.41 eV (255%) in rev-vdW-DF2, 0.01 eV (6%) in RPBE. An apparent activation energy of sticking is only a rough measure of the saddle's energy from the gas. RPBE has no dispersion term, so can put a state that dispersion binds, as it does a large adsorbed molecule, far too high. The methods' agreement is therefore also counted without it."}], "members": [{"member": "H", "r²SCAN+rVV10": 0.07, "CCSD(T) on a cluster": 0.16, "HSE06-D3(BJ)": 0.09, "rev-vdW-DF2": 0.1, "RPBE": 0.04, "ωB97M-V on a cluster": 0.19}, {"member": "none", "r²SCAN+rVV10": 0.07, "HSE06-D3(BJ)": 0.1, "rev-vdW-DF2": 0.09, "RPBE": 0.04}], "agreement": {"margin": 0.03, "all methods but CCSD(T) on a cluster and RPBE and ωB97M-V on a cluster": {"on_each_member's_sign": {"agree": 2, "disagree": 0}, "on_each_pair's_order": {"agree": 0, "disagree": 0, "too_close_to_tell": 1}}, "all methods": {"on_each_member's_sign": {"agree": 2, "disagree": 0}, "on_each_pair's_order": {"agree": 0, "disagree": 0, "too_close_to_tell": 1}}, "HSE06-D3(BJ) against r²SCAN+rVV10": {"on_each_member's_sign": {"agree": 2, "disagree": 0}, "on_each_pair's_order": {"agree": 0, "disagree": 0, "too_close_to_tell": 1}, "mean_difference": 0.025, "mean_absolute_difference_as_percent_of_the_mean_size": 35.7, "mean_absolute_difference_in_changes_between_members_as_percent_of_their_mean_size": null}, "rev-vdW-DF2 against r²SCAN+rVV10": {"on_each_member's_sign": {"agree": 2, "disagree": 0}, "on_each_pair's_order": {"agree": 0, "disagree": 0, "too_close_to_tell": 1}, "mean_difference": 0.025, "mean_absolute_difference_as_percent_of_the_mean_size": 35.7, "mean_absolute_difference_in_changes_between_members_as_percent_of_their_mean_size": null}, "RPBE against r²SCAN+rVV10": {"on_each_member's_sign": {"agree": 2, "disagree": 0}, "on_each_pair's_order": {"agree": 0, "disagree": 0, "too_close_to_tell": 1}, "mean_difference": -0.03, "mean_absolute_difference_as_percent_of_the_mean_size": 42.9, "mean_absolute_difference_in_changes_between_members_as_percent_of_their_mean_size": null}}}, {"quantity": "the saddle's energy from the gas, in eV", "methods_and_checks": [{"for": ["H"], "about": "Plane-wave PAW DFT on slabs in the DFT code, with no zero-point terms. A learned potential proposed the structures, r²SCAN+rVV10 converged them, and any other method is a single point on those. This sort of step missed our check against measurements. Against the measured activation energy of acetylene's sticking on Si(001), with zero-point terms added and the lowest of our mechanisms, r²SCAN+rVV10 was 0.50 eV too low (311% of its size). On the same structures the error was 0.48 eV (302%) in HSE06-D3(BJ), 0.41 eV (255%) in rev-vdW-DF2, 0.01 eV (6%) in RPBE. An apparent activation energy of sticking is only a rough measure of the saddle's energy from the gas. RPBE has no dispersion term, so can put a state that dispersion binds, as it does a large adsorbed molecule, far too high. The methods' agreement is therefore also counted without it. A value “on a cluster” is a hybrid's on the slab, corrected to the named method on a cluster that is cut from it, and so isn't independent of that hybrid's."}, {"for": ["none"], "about": "Plane-wave PAW DFT on slabs in the DFT code, with no zero-point terms. A learned potential proposed the structures, r²SCAN+rVV10 converged them, and any other method is a single point on those. This sort of step missed our check against measurements. Against the measured activation energy of acetylene's sticking on Si(001), with zero-point terms added and the lowest of our mechanisms, r²SCAN+rVV10 was 0.50 eV too low (311% of its size). On the same structures the error was 0.48 eV (302%) in HSE06-D3(BJ), 0.41 eV (255%) in rev-vdW-DF2, 0.01 eV (6%) in RPBE. An apparent activation energy of sticking is only a rough measure of the saddle's energy from the gas. RPBE has no dispersion term, so can put a state that dispersion binds, as it does a large adsorbed molecule, far too high. The methods' agreement is therefore also counted without it."}], "members": [{"member": "H", "r²SCAN+rVV10": -0.6, "CCSD(T) on a cluster": -0.34, "HSE06-D3(BJ)": -0.6, "rev-vdW-DF2": -0.52, "RPBE": -0.04, "ωB97M-V on a cluster": -0.47}, {"member": "none", "r²SCAN+rVV10": -0.79, "HSE06-D3(BJ)": -0.77, "rev-vdW-DF2": -0.66, "RPBE": -0.16}], "agreement": {"margin": 0.03, "all methods but CCSD(T) on a cluster and RPBE and ωB97M-V on a cluster": {"on_each_member's_sign": {"agree": 2, "disagree": 0}, "on_each_pair's_order": {"agree": 1, "disagree": 0}}, "all methods": {"on_each_member's_sign": {"agree": 2, "disagree": 0}, "on_each_pair's_order": {"agree": 1, "disagree": 0}}, "HSE06-D3(BJ) against r²SCAN+rVV10": {"on_each_member's_sign": {"agree": 2, "disagree": 0}, "on_each_pair's_order": {"agree": 1, "disagree": 0}, "mean_difference": 0.01, "mean_absolute_difference_as_percent_of_the_mean_size": 1.4, "mean_absolute_difference_in_changes_between_members_as_percent_of_their_mean_size": 10.5}, "rev-vdW-DF2 against r²SCAN+rVV10": {"on_each_member's_sign": {"agree": 2, "disagree": 0}, "on_each_pair's_order": {"agree": 1, "disagree": 0}, "mean_difference": 0.105, "mean_absolute_difference_as_percent_of_the_mean_size": 15.1, "mean_absolute_difference_in_changes_between_members_as_percent_of_their_mean_size": 26.3}, "RPBE against r²SCAN+rVV10": {"on_each_member's_sign": {"agree": 2, "disagree": 0}, "on_each_pair's_order": {"agree": 1, "disagree": 0}, "mean_difference": 0.595, "mean_absolute_difference_as_percent_of_the_mean_size": 85.6, "mean_absolute_difference_in_changes_between_members_as_percent_of_their_mean_size": 36.8}}}, {"quantity": "the adsorption energy, in eV", "methods_and_checks": [{"for": ["H"], "about": "Plane-wave PAW DFT on slabs in the DFT code, with no zero-point terms. A learned potential proposed the structures, r²SCAN+rVV10 converged them, and any other method is a single point on those. This sort of step missed our check against measurements. Against the measured activation energy of acetylene's sticking on Si(001), with zero-point terms added and the lowest of our mechanisms, r²SCAN+rVV10 was 0.50 eV too low (311% of its size). On the same structures the error was 0.48 eV (302%) in HSE06-D3(BJ), 0.41 eV (255%) in rev-vdW-DF2, 0.01 eV (6%) in RPBE. An apparent activation energy of sticking is only a rough measure of the saddle's energy from the gas. RPBE has no dispersion term, so can put a state that dispersion binds, as it does a large adsorbed molecule, far too high. The methods' agreement is therefore also counted without it. A value “on a cluster” is a hybrid's on the slab, corrected to the named method on a cluster that is cut from it, and so isn't independent of that hybrid's."}, {"for": ["none"], "about": "Plane-wave PAW DFT on slabs in the DFT code, with no zero-point terms. A learned potential proposed the structures, r²SCAN+rVV10 converged them, and any other method is a single point on those. This sort of step missed our check against measurements. Against the measured activation energy of acetylene's sticking on Si(001), with zero-point terms added and the lowest of our mechanisms, r²SCAN+rVV10 was 0.50 eV too low (311% of its size). On the same structures the error was 0.48 eV (302%) in HSE06-D3(BJ), 0.41 eV (255%) in rev-vdW-DF2, 0.01 eV (6%) in RPBE. An apparent activation energy of sticking is only a rough measure of the saddle's energy from the gas. RPBE has no dispersion term, so can put a state that dispersion binds, as it does a large adsorbed molecule, far too high. The methods' agreement is therefore also counted without it."}], "members": [{"member": "H", "r²SCAN+rVV10": -0.67, "CCSD(T) on a cluster": -0.5, "HSE06-D3(BJ)": -0.7, "rev-vdW-DF2": -0.61, "RPBE": -0.08, "ωB97M-V on a cluster": -0.66}, {"member": "none", "r²SCAN+rVV10": -0.86, "HSE06-D3(BJ)": -0.87, "rev-vdW-DF2": -0.74, "RPBE": -0.2}], "agreement": {"margin": 0.03, "all methods but CCSD(T) on a cluster and RPBE and ωB97M-V on a cluster": {"on_each_member's_sign": {"agree": 2, "disagree": 0}, "on_each_pair's_order": {"agree": 1, "disagree": 0}}, "all methods": {"on_each_member's_sign": {"agree": 2, "disagree": 0}, "on_each_pair's_order": {"agree": 1, "disagree": 0}}, "HSE06-D3(BJ) against r²SCAN+rVV10": {"on_each_member's_sign": {"agree": 2, "disagree": 0}, "on_each_pair's_order": {"agree": 1, "disagree": 0}, "mean_difference": -0.02, "mean_absolute_difference_as_percent_of_the_mean_size": 2.6, "mean_absolute_difference_in_changes_between_members_as_percent_of_their_mean_size": 10.5}, "rev-vdW-DF2 against r²SCAN+rVV10": {"on_each_member's_sign": {"agree": 2, "disagree": 0}, "on_each_pair's_order": {"agree": 1, "disagree": 0}, "mean_difference": 0.09, "mean_absolute_difference_as_percent_of_the_mean_size": 11.8, "mean_absolute_difference_in_changes_between_members_as_percent_of_their_mean_size": 31.6}, "RPBE against r²SCAN+rVV10": {"on_each_member's_sign": {"agree": 2, "disagree": 0}, "on_each_pair's_order": {"agree": 1, "disagree": 0}, "mean_difference": 0.625, "mean_absolute_difference_as_percent_of_the_mean_size": 81.7, "mean_absolute_difference_in_changes_between_members_as_percent_of_their_mean_size": 36.8}}}, {"quantity": "the reaction energy, in eV", "methods_and_checks": [{"for": ["H"], "about": "Plane-wave PAW DFT on slabs in the DFT code, with no zero-point terms. A learned potential proposed the structures, r²SCAN+rVV10 converged them, and any other method is a single point on those. This sort of step missed our check against measurements. Against the measured activation energy of acetylene's sticking on Si(001), with zero-point terms added and the lowest of our mechanisms, r²SCAN+rVV10 was 0.50 eV too low (311% of its size). On the same structures the error was 0.48 eV (302%) in HSE06-D3(BJ), 0.41 eV (255%) in rev-vdW-DF2, 0.01 eV (6%) in RPBE. An apparent activation energy of sticking is only a rough measure of the saddle's energy from the gas. RPBE has no dispersion term, so can put a state that dispersion binds, as it does a large adsorbed molecule, far too high. The methods' agreement is therefore also counted without it. A value “on a cluster” is a hybrid's on the slab, corrected to the named method on a cluster that is cut from it, and so isn't independent of that hybrid's."}, {"for": ["none"], "about": "Plane-wave PAW DFT on slabs in the DFT code, with no zero-point terms. A learned potential proposed the structures, r²SCAN+rVV10 converged them, and any other method is a single point on those. This sort of step missed our check against measurements. Against the measured activation energy of acetylene's sticking on Si(001), with zero-point terms added and the lowest of our mechanisms, r²SCAN+rVV10 was 0.50 eV too low (311% of its size). On the same structures the error was 0.48 eV (302%) in HSE06-D3(BJ), 0.41 eV (255%) in rev-vdW-DF2, 0.01 eV (6%) in RPBE. An apparent activation energy of sticking is only a rough measure of the saddle's energy from the gas. RPBE has no dispersion term, so can put a state that dispersion binds, as it does a large adsorbed molecule, far too high. The methods' agreement is therefore also counted without it."}], "members": [{"member": "H", "r²SCAN+rVV10": -2.42, "CCSD(T) on a cluster": -2.28, "HSE06-D3(BJ)": -2.47, "rev-vdW-DF2": -2.17, "RPBE": -1.71, "ωB97M-V on a cluster": -2.44}, {"member": "none", "r²SCAN+rVV10": -2.34, "HSE06-D3(BJ)": -2.36, "rev-vdW-DF2": -2.07, "RPBE": -1.59}], "agreement": {"margin": 0.03, "all methods but CCSD(T) on a cluster and RPBE and ωB97M-V on a cluster": {"on_each_member's_sign": {"agree": 2, "disagree": 0}, "on_each_pair's_order": {"agree": 1, "disagree": 0}}, "all methods": {"on_each_member's_sign": {"agree": 2, "disagree": 0}, "on_each_pair's_order": {"agree": 1, "disagree": 0}}, "HSE06-D3(BJ) against r²SCAN+rVV10": {"on_each_member's_sign": {"agree": 2, "disagree": 0}, "on_each_pair's_order": {"agree": 1, "disagree": 0}, "mean_difference": -0.035, "mean_absolute_difference_as_percent_of_the_mean_size": 1.5, "mean_absolute_difference_in_changes_between_members_as_percent_of_their_mean_size": 37.5}, "rev-vdW-DF2 against r²SCAN+rVV10": {"on_each_member's_sign": {"agree": 2, "disagree": 0}, "on_each_pair's_order": {"agree": 1, "disagree": 0}, "mean_difference": 0.26, "mean_absolute_difference_as_percent_of_the_mean_size": 10.9, "mean_absolute_difference_in_changes_between_members_as_percent_of_their_mean_size": 25.0}, "RPBE against r²SCAN+rVV10": {"on_each_member's_sign": {"agree": 2, "disagree": 0}, "on_each_pair's_order": {"agree": 1, "disagree": 0}, "mean_difference": 0.73, "mean_absolute_difference_as_percent_of_the_mean_size": 30.7, "mean_absolute_difference_in_changes_between_members_as_percent_of_their_mean_size": 50.0}}}]}